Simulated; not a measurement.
{"formula": "CuAgZnGa", "space_group": "F-43m", "property": "Bader charges", "method": {"name": "r²SCAN, with Bader's analysis of the density", "program": "our DFT code", "known_error": "In our tests on over 100 crystals, our DFT code's and VASP's mean charges of an element differed by 0.01 e in the median, and by about 0.3 e at most, in perchlorates, where our DFT code's match a calculation with all the electrons."}, "notes": ["A Bader charge is not an oxidation state: in a salt it's usually smaller, and in an alloy it also counts how the atoms share the space.", "Our own script averages the atoms' charges, and gives any maximum of the density on a bond between two like atoms of a non-metal or metalloid to those atoms.", "Electrons between the atoms, as in an electride, count as an atom's unless the density has a maximum there."], "structure": {"cell": {"a": 6.14}, "sites": [["Cu", "4a", 0, 0, 0], ["Ag", "4b", 0.5, 0.5, 0.5], ["Zn", "4c", 0.25, 0.25, 0.25], ["Ga", "4d", 0.75, 0.75, 0.75]], "relaxed_in": "r²SCAN", "starting_structure": "a calculated one from the Open Quantum Materials Database"}, "values": {"mean_charges_e": {"Cu": -0.13, "Ag": -0.36, "Zn": 0.31, "Ga": 0.17}, "mean_basin_volumes_Å3": {"Cu": 13.6, "Ag": 17.1, "Zn": 12.7, "Ga": 14.5}}, "ground_state": {"method": "r²SCAN", "program": "our DFT code", "energy_above_hull_meV_per_atom": 121, "magnetic_order": "none"}, "run_times": {"this_property": ["Our DFT code, r²SCAN single point with Bader charges (4 atoms, 15×15×15 k-mesh): 25 s on 4 vCPUs (Intel Xeon)."]}}